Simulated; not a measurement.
{"material": "Zn₀.₁₈₇₅Mg₀.₈₁₂₅S/GaP on Al₀.₈₇₅Ga₀.₁₂₅P(110)", "family": "junctions between semiconductors of different families", "design": {"substrate": "Al0.875Ga0.125P", "face": "110", "first": "Zn0.1875Mg0.8125S", "second": "GaP"}, "junction": "Zn₀.₁₈₇₅Mg₀.₈₁₂₅S/GaP on Al₀.₈₇₅Ga₀.₁₂₅P(110)", "substrate": "Al0.875Ga0.125P", "face": "110", "method": "VASP. Each layer is strained to the substrate's lattice and relaxed in r²SCAN+rVV10. Its band edges are HSE06's, plus the shift that spin–orbit coupling gives the valence edge in r²SCAN. A superlattice of the two, relaxed in r²SCAN, lines them up. An alloy's conduction edge is the centre of its lowest unfolded valley. Its valence edge comes from the centre of its cell's three top levels, split again by the standard three-band formula, with its parents' calculated splitting under this strain and the cell's own strength of spin–orbit coupling.", "check_against_measurements": {"summary": "Against 14 measured junctions between families, the barrier for holes missed by 0.38 eV on average and by up to 0.75. Ten have germanium or its tin alloy as one side, six of them from one laboratory, and all ten steps came out too large in size. Only two join a III–V to a II–VI, and both came out about 0.2 eV too small. The other two, with silicon and copper chloride, came out 0.6 eV too small, and silicon-rich layers were left out of these rules after that was seen. Ten were measured on (001), where the offset depends on the interface's make-up, and all were calculated on (110). Barriers for electrons missed by 0.34 on average, their changes were no better than predicting none, and the gaps weren't scored.", "properties": {"barrier for holes": {"bar": "missed, with values 0.38 eV off on average against a bar of 0.34, though its error in a change is 0.17 where predicting no change has 0.49", "least_change_taken_as_resolved": "0.65 eV"}}, "failed": {"barrier for electrons": "an error in a change of 0.34 eV, against a bar of 0.17 and 0.33 for predicting no change"}}, "limits": "The atoms are at rest and the interfaces abrupt. Each layer is taken as coherent and uniform, whether or not it could be grown so. This method's gaps are mostly too small, by up to about 0.3 eV in cubic III–V compounds, 0.5 in cubic II–VI ones and 0.9 in ZnO, so it can close a narrow gap that is really open. Real interfaces between families mix and dope each other, which is left out. Against the centre of the top levels in cells of 256 atoms, in r²SCAN without spin–orbit coupling, an alloy's valence edge was mostly within 0.04 eV, but up to 0.12 too low in alloys of very unlike anions, whose highest, partly localised level lay up to 0.18 above it. The small cell also mixes the valleys, so the conduction edge can lie 0.3 eV above the cell's lowest level, and is then uncertain by about 0.1.", "definition": "A barrier is the step in energy that a carrier meets in passing from the first layer into the second, as the mean of the superlattice's two interfaces. For electrons it is the second layer's conduction edge less the first's, and for holes the first layer's valence edge less the second's.", "barriers_eV": {"HSE06": {"electrons": -0.181, "holes": -1.804}, "HSE06 with spin–orbit coupling": {"electrons": -0.181, "holes": -1.813}}, "alignment_as_calculated": "of type I, with both carriers in the second layer, though its smaller barrier is near enough to zero for the method's error to change the type", "first_layer": {"material": "Zn0.1875Mg0.8125S", "cell": "one special quasirandom structure of 32 atoms", "unstrained_a_by_Vegards_law_A": 5.595, "mean_strain_in_plane_percent": -2.41, "strain_along_growth_axis_percent": 2.4, "mean_tensile_stress_in_plane_GPa": -2.5, "mean_bond_lengths_A": {"Mg–S": 2.421, "Zn–S": 2.336}, "band_gap_eV": {"HSE06": 4.204, "HSE06 with spin–orbit coupling": 4.197}, "HSE06_valleys_above_conduction_edge_eV": {"Γ": [0.0], "X": [0.36, 0.36, 0.22], "Δ": [0.56, 0.56, 0.45], "L": [1.72, 1.72, 1.47, 1.48]}, "splitting_of_top_two_valence_bands_from_its_parents_under_this_strain_eV": 0.106, "small_cells_own_highest_level_above_the_valence_edge_eV": 0.001, "structure_before_relaxing": {"cell_A": [[7.722, 0.0, 0.0], [0.0, 10.92, 0.0], [0.0, 0.0, 8.029]], "symbols": ["Zn", "S", "Mg", "S", "Mg", "S", "Mg", "S", "Zn", "S", "Mg", "S", "Mg", "S", "Mg", "S", "Mg", "S", "Mg", "S", "Mg", "S", "Mg", "S", "Zn", "S", "Mg", "S", "Mg", "S", "Mg", "S"], "positions_A": [[0.0, 0.0, 1.004], [0.0, 1.365, 3.011], [1.93, 2.73, 3.011], [1.93, 4.095, 1.004], [0.0, 0.0, 5.018], [0.0, 1.365, 7.026], [1.93, 2.73, 7.026], [1.93, 4.095, 5.018], [0.0, 5.46, 1.004], [0.0, 6.825, 3.011], [1.93, 8.19, 3.011], [1.93, 9.555, 1.004], [0.0, 5.46, 5.018], [0.0, 6.825, 7.026], [1.93, 8.19, 7.026], [1.93, 9.555, 5.018], [3.861, 0.0, 1.004], [3.861, 1.365, 3.011], [5.791, 2.73, 3.011], [5.791, 4.095, 1.004], [3.861, 0.0, 5.018], [3.861, 1.365, 7.026], [5.791, 2.73, 7.026], [5.791, 4.095, 5.018], [3.861, 5.46, 1.004], [3.861, 6.825, 3.011], [5.791, 8.19, 3.011], [5.791, 9.555, 1.004], [3.861, 5.46, 5.018], [3.861, 6.825, 7.026], [5.791, 8.19, 7.026], [5.791, 9.555, 5.018]]}, "structure_after_relaxing": {"cell_A": [[7.722, 0.0, 0.0], [0.0, 10.92, 0.0], [0.0, 0.0, 8.102]], "symbols": ["Zn", "S", "Mg", "S", "Mg", "S", "Mg", "S", "Zn", "S", "Mg", "S", "Mg", "S", "Mg", "S", "Mg", "S", "Mg", "S", "Mg", "S", "Mg", "S", "Zn", "S", "Mg", "S", "Mg", "S", "Mg", "S"], "positions_A": [[0.002, 0.029, 1.007], [0.001, 1.32, 2.961], [1.925, 2.784, 3.01], [1.936, 4.167, 1.01], [-0.005, 0.031, 5.042], [0.001, 1.303, 7.143], [1.92, 2.772, 7.12], [1.929, 4.056, 5.068], [0.0, 5.474, 1.001], [0.002, 6.739, 2.963], [1.915, 8.193, 3.003], [1.882, 9.581, 1.016], [0.004, 5.49, 5.044], [0.0, 6.735, 7.138], [1.908, 8.199, 7.127], [1.915, 9.483, 5.062], [3.864, 0.037, 1.032], [3.861, 1.354, 3.051], [5.797, 2.784, 3.008], [5.787, 4.166, 1.008], [3.845, 0.015, 5.077], [3.86, 1.348, 7.103], [5.801, 2.771, 7.118], [5.799, 4.056, 5.066], [3.862, 5.494, 1.017], [3.864, 6.763, 2.985], [5.811, 8.196, 3.003], [5.846, 9.58, 1.014], [3.864, 5.494, 5.086], [3.862, 6.778, 7.164], [5.815, 8.2, 7.125], [5.789, 9.49, 5.061]]}}, "second_layer": {"material": "GaP", "cell": "four atoms", "unstrained_a_by_Vegards_law_A": 5.435, "mean_strain_in_plane_percent": 0.46, "strain_along_growth_axis_percent": -0.21, "mean_tensile_stress_in_plane_GPa": 0.9, "mean_bond_lengths_A": {"Ga–P": 2.359}, "band_gap_eV": {"HSE06": 2.22, "HSE06 with spin–orbit coupling": 2.204}, "HSE06_valleys_above_conduction_edge_eV": {"Δ": [-0.0, -0.0, 0.03], "X": [0.03, 0.03, 0.04], "L": [0.23, 0.23, 0.29, 0.29], "Γ": [0.55]}, "r2SCAN_splitting_of_top_two_valence_bands_eV": 0.032, "structure_before_relaxing": {"cell_A": [[3.861, 0.0, 0.0], [0.0, 5.46, 0.0], [0.0, 0.0, 3.833]], "symbols": ["Ga", "P", "Ga", "P"], "positions_A": [[0.0, 0.0, 0.958], [0.0, 1.365, 2.874], [1.93, 2.73, 2.874], [1.93, 4.095, 0.958]]}, "structure_after_relaxing": {"cell_A": [[3.861, 0.0, 0.0], [0.0, 5.46, 0.0], [0.0, 0.0, 3.835]], "symbols": ["Ga", "P", "Ga", "P"], "positions_A": [[-0.0, -0.002, 0.959], [0.0, 1.367, 2.876], [1.93, 2.728, 2.876], [1.93, 4.097, 0.959]]}}, "superlattice_before_relaxing": {"cell_A": [[7.722, 0.0, 0.0], [0.0, 10.92, 0.0], [0.0, 0.0, 31.544]], "symbols": ["Zn", "S", "Mg", "S", "Mg", "S", "Mg", "S", "Zn", "S", "Mg", "S", "Mg", "S", "Mg", "S", "Mg", "S", "Mg", "S", "Mg", "S", "Mg", "S", "Zn", "S", "Mg", "S", "Mg", "S", "Mg", "S", "Zn", "S", "Mg", "S", "Mg", "S", "Mg", "S", "Zn", "S", "Mg", "S", "Mg", "S", "Mg", "S", "Mg", "S", "Mg", "S", "Mg", "S", "Mg", "S", "Zn", "S", "Mg", "S", "Mg", "S", "Mg", "S", "Ga", "P", "Ga", "P", "Ga", "P", "Ga", "P", "Ga", "P", "Ga", "P", "Ga", "P", "Ga", "P", "Ga", "P", "Ga", "P", "Ga", "P", "Ga", "P", "Ga", "P", "Ga", "P", "Ga", "P", "Ga", "P", "Ga", "P", "Ga", "P", "Ga", "P", "Ga", "P", "Ga", "P", "Ga", "P", "Ga", "P", "Ga", "P", "Ga", "P", "Ga", "P", "Ga", "P", "Ga", "P", "Ga", "P", "Ga", "P", "Ga", "P", "Ga", "P"], "positions_A": [[0.002, 0.029, 1.007], [0.001, 1.32, 2.961], [1.925, 2.784, 3.01], [1.936, 4.167, 1.01], [7.717, 0.031, 5.042], [0.001, 1.303, 7.143], [1.92, 2.772, 7.12], [1.929, 4.056, 5.068], [0.0, 5.474, 1.001], [0.002, 6.739, 2.963], [1.915, 8.193, 3.003], [1.882, 9.581, 1.016], [0.004, 5.49, 5.044], [0.0, 6.735, 7.138], [1.908, 8.199, 7.127], [1.915, 9.483, 5.062], [3.864, 0.037, 1.032], [3.861, 1.354, 3.051], [5.797, 2.784, 3.008], [5.787, 4.166, 1.008], [3.845, 0.015, 5.077], [3.86, 1.348, 7.103], [5.801, 2.771, 7.118], [5.799, 4.056, 5.066], [3.862, 5.494, 1.017], [3.864, 6.763, 2.985], [5.811, 8.196, 3.003], [5.846, 9.58, 1.014], [3.864, 5.494, 5.086], [3.862, 6.778, 7.164], [5.815, 8.2, 7.125], [5.789, 9.49, 5.061], [0.002, 0.029, 9.109], [0.001, 1.32, 11.064], [1.925, 2.784, 11.112], [1.936, 4.167, 9.112], [7.717, 0.031, 13.144], [0.001, 1.303, 15.245], [1.92, 2.772, 15.222], [1.929, 4.056, 13.17], [0.0, 5.474, 9.103], [0.002, 6.739, 11.065], [1.915, 8.193, 11.105], [1.882, 9.581, 9.118], [0.004, 5.49, 13.146], [0.0, 6.735, 15.24], [1.908, 8.199, 15.229], [1.915, 9.483, 13.164], [3.864, 0.037, 9.134], [3.861, 1.354, 11.153], [5.797, 2.784, 11.111], [5.787, 4.166, 9.111], [3.845, 0.015, 13.179], [3.86, 1.348, 15.205], [5.801, 2.771, 15.22], [5.799, 4.056, 13.168], [3.862, 5.494, 9.119], [3.864, 6.763, 11.087], [5.811, 8.196, 11.106], [5.846, 9.58, 9.117], [3.864, 5.494, 13.188], [3.862, 6.778, 15.266], [5.815, 8.2, 15.227], [5.789, 9.49, 13.164], [0.0, 10.918, 17.163], [0.0, 1.367, 19.081], [1.93, 2.728, 19.081], [1.93, 4.097, 17.163], [0.0, 10.918, 20.998], [0.0, 1.367, 22.916], [1.93, 2.728, 22.916], [1.93, 4.097, 20.998], [0.0, 10.918, 24.833], [0.0, 1.367, 26.751], [1.93, 2.728, 26.751], [1.93, 4.097, 24.833], [0.0, 10.918, 28.668], [0.0, 1.367, 30.586], [1.93, 2.728, 30.586], [1.93, 4.097, 28.668], [0.0, 5.458, 17.163], [0.0, 6.827, 19.081], [1.93, 8.188, 19.081], [1.93, 9.557, 17.163], [0.0, 5.458, 20.998], [0.0, 6.827, 22.916], [1.93, 8.188, 22.916], [1.93, 9.557, 20.998], [0.0, 5.458, 24.833], [0.0, 6.827, 26.751], [1.93, 8.188, 26.751], [1.93, 9.557, 24.833], [0.0, 5.458, 28.668], [0.0, 6.827, 30.586], [1.93, 8.188, 30.586], [1.93, 9.557, 28.668], [3.861, 10.918, 17.163], [3.861, 1.367, 19.081], [5.791, 2.728, 19.081], [5.791, 4.097, 17.163], [3.861, 10.918, 20.998], [3.861, 1.367, 22.916], [5.791, 2.728, 22.916], [5.791, 4.097, 20.998], [3.861, 10.918, 24.833], [3.861, 1.367, 26.751], [5.791, 2.728, 26.751], [5.791, 4.097, 24.833], [3.861, 10.918, 28.668], [3.861, 1.367, 30.586], [5.791, 2.728, 30.586], [5.791, 4.097, 28.668], [3.861, 5.458, 17.163], [3.861, 6.827, 19.081], [5.791, 8.188, 19.081], [5.791, 9.557, 17.163], [3.861, 5.458, 20.998], [3.861, 6.827, 22.916], [5.791, 8.188, 22.916], [5.791, 9.557, 20.998], [3.861, 5.458, 24.833], [3.861, 6.827, 26.751], [5.791, 8.188, 26.751], [5.791, 9.557, 24.833], [3.861, 5.458, 28.668], [3.861, 6.827, 30.586], [5.791, 8.188, 30.586], [5.791, 9.557, 28.668]]}, "superlattice_after_relaxing": {"cell_A": [[7.722, 0.0, 0.0], [0.0, 10.92, 0.0], [0.0, 0.0, 31.544]], "symbols": ["Zn", "S", "Mg", "S", "Mg", "S", "Mg", "S", "Zn", "S", "Mg", "S", "Mg", "S", "Mg", "S", "Mg", "S", "Mg", "S", "Mg", "S", "Mg", "S", "Zn", "S", "Mg", "S", "Mg", "S", "Mg", "S", "Zn", "S", "Mg", "S", "Mg", "S", "Mg", "S", "Zn", "S", "Mg", "S", "Mg", "S", "Mg", "S", "Mg", "S", "Mg", "S", "Mg", "S", "Mg", "S", "Zn", "S", "Mg", "S", "Mg", "S", "Mg", "S", "Ga", "P", "Ga", "P", "Ga", "P", "Ga", "P", "Ga", "P", "Ga", "P", "Ga", "P", "Ga", "P", "Ga", "P", "Ga", "P", "Ga", "P", "Ga", "P", "Ga", "P", "Ga", "P", "Ga", "P", "Ga", "P", "Ga", "P", "Ga", "P", "Ga", "P", "Ga", "P", "Ga", "P", "Ga", "P", "Ga", "P", "Ga", "P", "Ga", "P", "Ga", "P", "Ga", "P", "Ga", "P", "Ga", "P", "Ga", "P", "Ga", "P", "Ga", "P"], "positions_A": [[-0.0, 0.032, 0.942], [-0.0, 1.2, 2.985], [1.918, 2.666, 2.968], [1.932, 4.096, 0.971], [7.721, -0.099, 5.05], [-0.0, 1.192, 7.128], [1.92, 2.656, 7.082], [1.925, 3.936, 5.031], [-0.0, 5.471, 0.933], [-0.0, 6.619, 2.985], [1.913, 8.07, 2.976], [1.864, 9.496, 0.989], [-0.0, 5.365, 5.058], [-0.0, 6.63, 7.133], [1.919, 8.082, 7.093], [1.928, 9.369, 5.032], [3.861, -0.038, 1.021], [3.861, 1.247, 3.056], [5.803, 2.666, 2.968], [5.789, 4.096, 0.971], [3.861, -0.103, 5.063], [3.861, 1.236, 7.082], [5.801, 2.656, 7.082], [5.796, 3.936, 5.031], [3.861, 5.481, 0.943], [3.861, 6.651, 2.984], [5.808, 8.07, 2.976], [5.857, 9.496, 0.989], [3.861, 5.367, 5.054], [3.861, 6.65, 7.132], [5.802, 8.082, 7.093], [5.793, 9.369, 5.032], [-0.0, -0.092, 9.086], [-0.0, 1.194, 11.043], [1.92, 2.655, 11.068], [1.933, 4.042, 9.078], [7.722, -0.11, 13.111], [-0.0, 1.202, 15.192], [1.928, 2.674, 15.194], [1.926, 3.928, 13.123], [-0.0, 5.356, 9.093], [-0.0, 6.617, 11.062], [1.918, 8.068, 11.051], [1.885, 9.464, 9.079], [-0.0, 5.359, 13.146], [0.0, 6.68, 15.211], [1.932, 8.142, 15.189], [1.929, 9.369, 13.098], [3.861, -0.073, 9.105], [3.861, 1.236, 11.135], [5.801, 2.655, 11.068], [5.789, 4.042, 9.078], [3.861, -0.114, 13.152], [3.861, 1.21, 15.215], [5.794, 2.674, 15.194], [5.795, 3.928, 13.123], [3.861, 5.366, 9.086], [3.861, 6.64, 11.049], [5.803, 8.068, 11.051], [5.836, 9.464, 9.079], [3.861, 5.357, 13.127], [3.861, 6.674, 15.201], [5.79, 8.142, 15.189], [5.792, 9.369, 13.098], [0.0, 10.942, 17.264], [0.0, 1.498, 19.096], [1.93, 2.859, 19.113], [1.93, 4.177, 17.181], [0.0, 11.039, 21.019], [0.0, 1.49, 22.94], [1.93, 2.851, 22.949], [1.93, 4.219, 21.035], [0.0, 11.04, 24.86], [0.0, 1.485, 26.782], [1.932, 2.846, 26.782], [1.93, 4.219, 24.868], [0.0, 11.044, 28.71], [-0.0, 1.458, 30.647], [1.93, 2.791, 30.548], [1.927, 4.229, 28.694], [0.0, 5.484, 17.269], [0.0, 6.958, 19.1], [1.931, 8.317, 19.113], [1.931, 9.637, 17.182], [0.0, 5.579, 21.019], [0.0, 6.949, 22.939], [1.93, 8.31, 22.95], [1.931, 9.678, 21.035], [0.0, 5.58, 24.857], [0.0, 6.955, 26.771], [1.932, 8.313, 26.785], [1.931, 9.68, 24.867], [-0.0, 5.585, 28.683], [-0.0, 6.886, 30.631], [1.92, 8.22, 30.553], [1.932, 9.682, 28.711], [3.861, 10.944, 17.274], [3.861, 1.5, 19.101], [5.792, 2.859, 19.113], [5.792, 4.177, 17.181], [3.861, 11.039, 21.019], [3.861, 1.491, 22.936], [5.792, 2.851, 22.949], [5.792, 4.219, 21.035], [3.861, 11.04, 24.851], [3.861, 1.483, 26.768], [5.79, 2.846, 26.782], [5.792, 4.219, 24.868], [3.861, 11.053, 28.7], [3.861, 1.485, 30.611], [5.792, 2.791, 30.548], [5.795, 4.229, 28.694], [3.861, 5.483, 17.264], [3.861, 6.957, 19.097], [5.791, 8.317, 19.113], [5.79, 9.637, 17.182], [3.861, 5.579, 21.019], [3.861, 6.949, 22.94], [5.792, 8.31, 22.95], [5.791, 9.678, 21.035], [3.861, 5.58, 24.86], [3.861, 6.95, 26.78], [5.79, 8.313, 26.785], [5.791, 9.68, 24.867], [3.861, 5.585, 28.703], [3.861, 6.907, 30.648], [5.802, 8.22, 30.553], [5.79, 9.682, 28.711]]}, "run_times": ["r²SCAN+rVV10 relaxation of a strained layer in VASP, 2 runs (4 to 32 atoms): 114 to 3,047 s each on 16 vCPUs (AMD EPYC, Intel Xeon).", "r²SCAN and HSE06 levels of a strained layer in VASP, 2 runs (4 to 32 atoms): 117 to 975 s each on 16 vCPUs (AMD EPYC).", "r²SCAN levels of a strained layer, without and with spin–orbit coupling, in VASP, 2 runs (4 to 32 atoms): 51 to 438 s each on 16 vCPUs (AMD EPYC, Intel Xeon).", "r²SCAN relaxation of the superlattice in VASP, 2 runs (128 atoms): 2,869 to 4,452 s each on 60 vCPUs (Intel Xeon)."]}